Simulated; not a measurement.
{"material": "amorphous Ga₀.₆P₀.₄O₁.₉ on GaN", "family": "amorphous insulators on GaN and silicon carbide", "design": {"channel": "GaN", "host": "Ga", "guest": "P", "share": 0.4, "nitrogen": 0}, "what": "one periodic stack of amorphous Ga₀.₆P₀.₄O₁.₉ and GaN(0001), with two interfaces", "formula": "Ga145H18N120O89P17", "method": "Quenched from the melt with the learned potential PET-MAD, and partly relaxed in r²SCAN with the channel's inner planes held. The barriers use this stack's line-up, HSE06 edges for the channel, and dielectric-dependent PBE0 edges for the vibrating glass. The channel is two mirrored halves, whose backs are capped with hydrogen and face each other across a gap.", "check_against_measurements": {"summary": "Barriers for holes were compared with 18 photoemission values from three groups, mostly of simple oxides on GaN. A change of insulator within one group's values was 0.63 eV off, against 1.03 eV for predicting no change, but among the metal oxides alone it was hardly better than predicting no change. Barriers for electrons failed the same check (1.6 eV off, no better than no change), and oxynitrides, the interface's own dipole and the other properties are unchecked.", "properties": {"barrier for holes": {"bar": "missed, with an error in a change of 0.63 eV, where 0.5 was allowed and predicting no change gives 1.03", "least_change_taken_as_resolved": "0.65 eV"}}, "failed": {"barrier for electrons": "an error in a change of 1.63 eV, against a bar of 0.50 and 1.60 for predicting no change"}}, "known_limit": "Against 12 measured cases on GaN and SiC, ten of this method's conduction edges were within about 0.8 eV, as often high as low. MgO's was about 3 eV too low, and that of an oxide of Al and Ti 1.5 eV too high. So a change in the barrier for electrons between insulators was no better than predicting none.", "caveats": ["By our own rule, a cell is partly crystallised if its cations' strongest Bragg peak is over half a perfect crystal's. Glassy ones have 0.15 to 0.4 of it, and some lie between.", "The hybrid's gaps of these glasses can miss those of real films by about 2 eV either way. Silica's is 9.9 eV against a measured 8.9 (Afanas'ev and Stesmans, 2000), and MgO's barriers on GaN are 2.3 eV for holes and 0.1 for electrons, against a measured 1.2 and 2.8 (Supardan and colleagues, 2019)."], "against_photoemission": "This very pair wasn't compared. In the check's Ga₂O₃ on GaN, the insulator's conduction edge over the channel's valence edge is 0.38 eV below one group's measured value, and the barrier for holes is within 0.1 eV of one group's measured value. This design may miss by another amount.", "quench_ps": 13.8, "partly_crystallised": false, "strongest_bragg_peak_of_the_cations": 0.259, "barriers_ev": {"electrons": 3.405, "holes": 0.675}, "r2scan_gap_at_one_k_point_ev": 0.85, "largest_force_left_ev_angstrom": 0.114, "structure_from_learned_potential": {"lattice_angstrom": [[9.567, 5.524, 0.0], [-9.567, 5.524, 0.0], [0.0, 0.0, 48.261]], "sites_fractional": [["Ga", 0.9998, 0.4995, 0.5818], ["Ga", 0.1622, 0.8302, 0.5811], ["Ga", 0.9957, 0.9961, 0.5806], ["Ga", 0.1645, 0.3259, 0.5805], ["Ga", 0.3305, 0.6689, 0.5777], ["Ga", 0.3292, 0.1607, 0.5794], ["Ga", 0.4918, 0.5033, 0.5811], ["Ga", 0.6694, 0.8352, 0.5812], ["Ga", 0.4998, 0.9977, 0.5789], ["Ga", 0.6627, 0.3233, 0.5817], ["Ga", 0.8292, 0.6642, 0.5832], ["Ga", 0.8403, 0.1681, 0.58], ["N", 0.1624, 0.6642, 0.5668], ["N", 0.3313, 0.9965, 0.5674], ["N", 0.1628, 0.1608, 0.5672], ["N", 0.3269, 0.4975, 0.5674], ["N", 0.5029, 0.8327, 0.5672], ["N", 0.4977, 0.3349, 0.5701], ["N", 0.6631, 0.664, 0.569], ["N", 0.8323, 0.9965, 0.5667], ["N", 0.6699, 0.1641, 0.567], ["N", 0.8282, 0.496, 0.5698], ["N", 0.9924, 0.8278, 0.5679], ["N", 0.0054, 0.3375, 0.5676], ["Ga", 0.1652, 0.666, 0.527], ["Ga", 0.3324, 0.9988, 0.5271], ["Ga", 0.1654, 0.1656, 0.527], ["Ga", 0.3323, 0.4992, 0.527], ["Ga", 0.5015, 0.8337, 0.5269], ["Ga", 0.5004, 0.3342, 0.528], ["Ga", 0.6671, 0.6669, 0.528], ["Ga", 0.8333, 0.9993, 0.527], ["Ga", 0.6678, 0.1667, 0.527], ["Ga", 0.8329, 0.5, 0.5284], ["Ga", 0.9986, 0.8323, 0.5278], ["Ga", 0.0011, 0.3345, 0.5274], ["N", 0.0, 0.5, 0.5143], ["N", 0.1667, 0.8333, 0.5143], ["N", 0.0, 0.0, 0.5143], ["N", 0.1667, 0.3333, 0.5143], ["N", 0.3333, 0.6667, 0.5143], ["N", 0.3333, 0.1667, 0.5143], ["N", 0.5, 0.5, 0.5143], ["N", 0.6667, 0.8333, 0.5143], ["N", 0.5, 0.0, 0.5143], ["N", 0.6667, 0.3333, 0.5143], ["N", 0.8333, 0.6667, 0.5143], ["N", 0.8333, 0.1667, 0.5143], ["Ga", 0.0, 0.5, 0.4737], ["Ga", 0.1667, 0.8333, 0.4737], ["Ga", 0.0, 0.0, 0.4737], ["Ga", 0.1667, 0.3333, 0.4737], ["Ga", 0.3333, 0.6667, 0.4737], ["Ga", 0.3333, 0.1667, 0.4737], ["Ga", 0.5, 0.5, 0.4737], ["Ga", 0.6667, 0.8333, 0.4737], ["Ga", 0.5, 0.0, 0.4737], ["Ga", 0.6667, 0.3333, 0.4737], ["Ga", 0.8333, 0.6667, 0.4737], ["Ga", 0.8333, 0.1667, 0.4737], ["N", 0.1667, 0.6667, 0.4605], ["N", 0.3333, 1.0, 0.4605], ["N", 0.1667, 0.1667, 0.4605], ["N", 0.3333, 0.5, 0.4605], ["N", 0.5, 0.8333, 0.4605], ["N", 0.5, 0.3333, 0.4605], ["N", 0.6667, 0.6667, 0.4605], ["N", 0.8333, 1.0, 0.4605], ["N", 0.6667, 0.1667, 0.4605], ["N", 0.8333, 0.5, 0.4605], ["N", 0.0, 0.8333, 0.4605], ["N", 1.0, 0.3333, 0.4605], ["Ga", 0.1667, 0.6667, 0.4199], ["Ga", 0.3333, 1.0, 0.4199], ["Ga", 0.1667, 0.1667, 0.4199], ["Ga", 0.3333, 0.5, 0.4199], ["Ga", 0.5, 0.8333, 0.4199], ["Ga", 0.5, 0.3333, 0.4199], ["Ga", 0.6667, 0.6667, 0.4199], ["Ga", 0.8333, 1.0, 0.4199], ["Ga", 0.6667, 0.1667, 0.4199], ["Ga", 0.8333, 0.5, 0.4199], ["Ga", 0.0, 0.8333, 0.4199], ["Ga", 1.0, 0.3333, 0.4199], ["N", 0.0, 0.5, 0.4067], ["N", 0.1667, 0.8333, 0.4067], ["N", 0.0, 0.0, 0.4067], ["N", 0.1667, 0.3333, 0.4067], ["N", 0.3333, 0.6667, 0.4067], ["N", 0.3333, 0.1667, 0.4067], ["N", 0.5, 0.5, 0.4067], ["N", 0.6667, 0.8333, 0.4067], ["N", 0.5, 0.0, 0.4067], ["N", 0.6667, 0.3333, 0.4067], ["N", 0.8333, 0.6667, 0.4067], ["N", 0.8333, 0.1667, 0.4067], ["Ga", 0.0, 0.5, 0.3661], ["Ga", 0.1667, 0.8333, 0.3661], ["Ga", 0.0, 0.0, 0.3661], ["Ga", 0.1667, 0.3333, 0.3661], ["Ga", 0.3333, 0.6667, 0.3661], ["Ga", 0.3333, 0.1667, 0.3661], ["Ga", 0.5, 0.5, 0.3661], ["Ga", 0.6667, 0.8333, 0.3661], ["Ga", 0.5, 0.0, 0.3661], ["Ga", 0.6667, 0.3333, 0.3661], ["Ga", 0.8333, 0.6667, 0.3661], ["Ga", 0.8333, 0.1667, 0.3661], ["N", 0.1667, 0.6667, 0.3528], ["N", 0.3333, 1.0, 0.3528], ["N", 0.1667, 0.1667, 0.3528], ["N", 0.3333, 0.5, 0.3528], ["N", 0.5, 0.8333, 0.3528], ["N", 0.5, 0.3333, 0.3528], ["N", 0.6667, 0.6667, 0.3528], ["N", 0.8333, 1.0, 0.3528], ["N", 0.6667, 0.1667, 0.3528], ["N", 0.8333, 0.5, 0.3528], ["N", 0.0, 0.8333, 0.3528], ["N", 1.0, 0.3333, 0.3528], ["H", 0.3333, 1.0, 0.3317], ["H", 0.1667, 0.1667, 0.3317], ["H", 0.3333, 0.5, 0.3317], ["H", 0.5, 0.8333, 0.3317], ["H", 0.6667, 0.6667, 0.3317], ["H", 0.6667, 0.1667, 0.3317], ["H", 0.8333, 0.5, 0.3317], ["H", 0.0, 0.8333, 0.3317], ["H", 1.0, 0.3333, 0.3317], ["Ga", 0.9955, 0.4924, 0.9996], ["Ga", 0.1696, 0.8297, 0.9982], ["Ga", 0.0011, 0.0002, 0.0011], ["Ga", 0.1668, 0.3403, 0.0023], ["Ga", 0.3358, 0.67, 0.0018], ["Ga", 0.3282, 0.1647, 0.0012], ["Ga", 0.5001, 0.5011, 0.0021], ["Ga", 0.6684, 0.8357, 0.9978], ["Ga", 0.504, 0.0006, 0.9997], ["Ga", 0.6654, 0.3346, 0.001], ["Ga", 0.841, 0.6696, 0.999], ["Ga", 0.8412, 0.1676, 0.0024], ["N", 0.163, 0.6624, 0.0124], ["N", 0.3339, 0.9993, 0.0119], ["N", 0.1657, 0.1703, 0.0133], ["N", 0.3363, 0.5044, 0.0148], ["N", 0.5031, 0.8357, 0.0139], ["N", 0.4961, 0.3298, 0.0136], ["N", 0.6717, 0.6688, 0.0115], ["N", 0.8348, 0.9962, 0.0142], ["N", 0.6695, 0.1685, 0.0124], ["N", 0.8323, 0.5005, 0.0133], ["N", 0.0057, 0.8342, 0.0129], ["N", 0.0001, 0.3346, 0.0156], ["Ga", 0.1657, 0.6658, 0.0534], ["Ga", 0.3332, 0.9991, 0.0534], ["Ga", 0.1662, 0.1671, 0.0541], ["Ga", 0.3337, 0.5009, 0.0547], ["Ga", 0.5012, 0.8338, 0.0539], ["Ga", 0.4996, 0.3328, 0.0542], ["Ga", 0.6684, 0.6682, 0.0531], ["Ga", 0.8332, 0.9987, 0.0541], ["Ga", 0.6669, 0.1668, 0.0537], ["Ga", 0.8337, 0.5006, 0.0537], ["Ga", 0.0008, 0.8329, 0.0536], ["Ga", 0.9999, 0.3339, 0.055], ["N", 0.0, 0.5, 0.0671], ["N", 0.1667, 0.8333, 0.0671], ["N", 0.0, 0.0, 0.0671], ["N", 0.1667, 0.3333, 0.0671], ["N", 0.3333, 0.6667, 0.0671], ["N", 0.3333, 0.1667, 0.0671], ["N", 0.5, 0.5, 0.0671], ["N", 0.6667, 0.8333, 0.0671], ["N", 0.5, 0.0, 0.0671], ["N", 0.6667, 0.3333, 0.0671], ["N", 0.8333, 0.6667, 0.0671], ["N", 0.8333, 0.1667, 0.0671], ["Ga", 0.0, 0.5, 0.1076], ["Ga", 0.1667, 0.8333, 0.1076], ["Ga", 0.0, 0.0, 0.1076], ["Ga", 0.1667, 0.3333, 0.1076], ["Ga", 0.3333, 0.6667, 0.1076], ["Ga", 0.3333, 0.1667, 0.1076], ["Ga", 0.5, 0.5, 0.1076], ["Ga", 0.6667, 0.8333, 0.1076], ["Ga", 0.5, 0.0, 0.1076], ["Ga", 0.6667, 0.3333, 0.1076], ["Ga", 0.8333, 0.6667, 0.1076], ["Ga", 0.8333, 0.1667, 0.1076], ["N", 0.1667, 0.6667, 0.1209], ["N", 0.3333, 1.0, 0.1209], ["N", 0.1667, 0.1667, 0.1209], ["N", 0.3333, 0.5, 0.1209], ["N", 0.5, 0.8333, 0.1209], ["N", 0.5, 0.3333, 0.1209], ["N", 0.6667, 0.6667, 0.1209], ["N", 0.8333, 1.0, 0.1209], ["N", 0.6667, 0.1667, 0.1209], ["N", 0.8333, 0.5, 0.1209], ["N", 0.0, 0.8333, 0.1209], ["N", 1.0, 0.3333, 0.1209], ["Ga", 0.1667, 0.6667, 0.1614], ["Ga", 0.3333, 1.0, 0.1614], ["Ga", 0.1667, 0.1667, 0.1614], ["Ga", 0.3333, 0.5, 0.1614], ["Ga", 0.5, 0.8333, 0.1614], ["Ga", 0.5, 0.3333, 0.1614], ["Ga", 0.6667, 0.6667, 0.1614], ["Ga", 0.8333, 1.0, 0.1614], ["Ga", 0.6667, 0.1667, 0.1614], ["Ga", 0.8333, 0.5, 0.1614], ["Ga", 0.0, 0.8333, 0.1614], ["Ga", 1.0, 0.3333, 0.1614], ["N", 0.0, 0.5, 0.1747], ["N", 0.1667, 0.8333, 0.1747], ["N", 0.0, 0.0, 0.1747], ["N", 0.1667, 0.3333, 0.1747], ["N", 0.3333, 0.6667, 0.1747], ["N", 0.3333, 0.1667, 0.1747], ["N", 0.5, 0.5, 0.1747], ["N", 0.6667, 0.8333, 0.1747], ["N", 0.5, 0.0, 0.1747], ["N", 0.6667, 0.3333, 0.1747], ["N", 0.8333, 0.6667, 0.1747], ["N", 0.8333, 0.1667, 0.1747], ["Ga", 0.0, 0.5, 0.2153], ["Ga", 0.1667, 0.8333, 0.2153], ["Ga", 0.0, 0.0, 0.2153], ["Ga", 0.1667, 0.3333, 0.2153], ["Ga", 0.3333, 0.6667, 0.2153], ["Ga", 0.3333, 0.1667, 0.2153], ["Ga", 0.5, 0.5, 0.2153], ["Ga", 0.6667, 0.8333, 0.2153], ["Ga", 0.5, 0.0, 0.2153], ["Ga", 0.6667, 0.3333, 0.2153], ["Ga", 0.8333, 0.6667, 0.2153], ["Ga", 0.8333, 0.1667, 0.2153], ["N", 0.1667, 0.6667, 0.2285], ["N", 0.3333, 1.0, 0.2285], ["N", 0.1667, 0.1667, 0.2285], ["N", 0.3333, 0.5, 0.2285], ["N", 0.5, 0.8333, 0.2285], ["N", 0.5, 0.3333, 0.2285], ["N", 0.6667, 0.6667, 0.2285], ["N", 0.8333, 1.0, 0.2285], ["N", 0.6667, 0.1667, 0.2285], ["N", 0.8333, 0.5, 0.2285], ["N", 0.0, 0.8333, 0.2285], ["N", 1.0, 0.3333, 0.2285], ["H", 0.3333, 1.0, 0.2497], ["H", 0.1667, 0.1667, 0.2497], ["H", 0.3333, 0.5, 0.2497], ["H", 0.5, 0.8333, 0.2497], ["H", 0.6667, 0.6667, 0.2497], ["H", 0.6667, 0.1667, 0.2497], ["H", 0.8333, 0.5, 0.2497], ["H", 0.0, 0.8333, 0.2497], ["H", 1.0, 0.3333, 0.2497], ["O", 0.9642, 0.7389, 0.9051], ["O", 0.5041, 0.7194, 0.6566], ["Ga", 0.6493, 0.6799, 0.6399], ["O", 0.4337, 0.7271, 0.7241], ["Ga", 0.8242, 0.4865, 0.9463], ["Ga", 0.4611, 0.2767, 0.8778], ["O", 0.4698, 0.3674, 0.9113], ["O", 0.2117, 0.1889, 0.7793], ["O", 0.4854, 0.1268, 0.6587], ["O", 0.1588, 0.1499, 0.6564], ["Ga", 0.5668, 0.9155, 0.7218], ["P", 0.1652, 0.0966, 0.9425], ["O", 0.2322, 0.3202, 0.6171], ["Ga", 0.1906, 0.4675, 0.8905], ["P", 0.278, 0.2385, 0.6352], ["O", 0.4386, 0.8682, 0.8562], ["Ga", 0.6749, 0.5363, 0.8378], ["O", 0.681, 0.8605, 0.9606], ["O", 0.2785, 0.4905, 0.7456], ["Ga", 0.9903, 0.3056, 0.943], ["O", 0.0473, 0.8883, 0.6642], ["P", 0.0257, 0.9964, 0.6499], ["P", 0.9808, 0.3638, 0.7071], ["O", 0.3138, 0.3325, 0.821], ["P", 0.4076, 0.7667, 0.8801], ["P", 0.1755, 0.0905, 0.7501], ["O", 0.046, 0.2807, 0.7186], ["O", 0.5363, 0.342, 0.6983], ["O", 0.7051, 0.6515, 0.9052], ["Ga", 0.0433, 0.8144, 0.9386], ["Ga", 0.7932, 0.03, 0.6376], ["O", 0.0547, 0.9869, 0.9641], ["O", 0.7326, 0.0758, 0.8627], ["O", 0.8147, 0.1239, 0.776], ["O", 0.6346, 0.2593, 0.6185], ["O", 0.1716, 0.9944, 0.9223], ["O", 0.2859, 0.1862, 0.863], ["P", 0.8196, 0.6213, 0.8951], ["Ga", 0.3265, 0.512, 0.9494], ["O", 0.796, 0.4834, 0.9094], ["O", 0.121, 0.788, 0.6163], ["O", 0.4738, 0.5646, 0.6193], ["Ga", 0.2388, 0.3527, 0.7216], ["O", 0.3409, 0.698, 0.6157], ["Ga", 0.7005, 0.0212, 0.9473], ["O", 0.655, 0.3703, 0.823], ["O", 0.8228, 0.2969, 0.7181], ["O", 0.5138, 0.7156, 0.8792], ["O", 0.709, 0.6019, 0.756], ["O", 0.6907, 0.1038, 0.6517], ["O", 0.5673, 0.1153, 0.8182], ["O", 0.1934, 0.8161, 0.9587], ["O", 0.3499, 0.5192, 0.9131], ["O", 0.7096, 0.8501, 0.6198], ["O", 0.2917, 0.0492, 0.6922], ["P", 0.3883, 0.6282, 0.6368], ["P", 0.8379, 0.6548, 0.7376], ["Ga", 0.7234, 0.3817, 0.698], ["O", 0.465, 0.6761, 0.774], ["O", 0.6478, 0.3634, 0.9626], ["O", 0.6117, 0.556, 0.6697], ["P", 0.3593, 0.6484, 0.7509], ["O", 0.6439, 0.9205, 0.8069], ["Ga", 0.5935, 0.6194, 0.7811], ["O", 0.7398, 0.9657, 0.7103], ["O", 0.2655, 0.2108, 0.7298], ["O", 0.6715, 0.655, 0.8144], ["O", 0.462, 0.4766, 0.9644], ["O", 0.9711, 0.6883, 0.7538], ["O", 0.8755, 0.1534, 0.9657], ["Ga", 0.8183, 0.2818, 0.7643], ["O", 0.7546, 0.1578, 0.9223], ["O", 0.3756, 0.4423, 0.6944], ["P", 0.6908, 0.9706, 0.7774], ["O", 0.0353, 0.6291, 0.6631], ["O", 0.5349, 0.1722, 0.8857], ["O", 0.7851, 0.6343, 0.6225], ["O", 0.2541, 0.5185, 0.6514], ["Ga", 0.3647, 0.8352, 0.9441], ["O", 0.2538, 0.6496, 0.8787], ["P", 0.3508, 0.2911, 0.7932], ["O", 0.5013, 0.9978, 0.617], ["P", 0.5837, 0.2432, 0.8041], ["O", 0.1596, 0.393, 0.9664], ["O", 0.8232, 0.6053, 0.8638], ["O", 0.9791, 0.3485, 0.6754], ["P", 0.4866, 0.4219, 0.6807], ["O", 0.0616, 0.5173, 0.7155], ["O", 0.0176, 0.9834, 0.6186], ["Ga", 0.6792, 0.1478, 0.8889], ["O", 0.0378, 0.3963, 0.911], ["O", 0.3267, 0.8678, 0.6672], ["O", 0.0232, 0.0507, 0.7458], ["O", 0.7438, 0.8744, 0.766], ["O", 0.8139, 0.5402, 0.7171], ["O", 0.9379, 0.434, 0.9631], ["Ga", 0.5157, 0.5562, 0.8932], ["O", 0.1296, 0.2004, 0.932], ["Ga", 0.6015, 0.9891, 0.837], ["P", 0.3932, 0.0102, 0.683], ["O", 0.4516, 0.4194, 0.7778], ["O", 0.5311, 0.4577, 0.8632], ["O", 0.0662, 0.1514, 0.8388], ["O", 0.2329, 0.3832, 0.8633], ["O", 0.9677, 0.4741, 0.6196], ["O", 0.9043, 0.1659, 0.6141], ["O", 0.2154, 0.9846, 0.7541], ["O", 0.4245, 0.2029, 0.7994], ["O", 0.8598, 0.7808, 0.7205], ["Ga", 0.8672, 0.5452, 0.6419], ["O", 0.6522, 0.2711, 0.7755], ["O", 0.3522, 0.6806, 0.9631], ["O", 0.3141, 0.1454, 0.6182], ["O", 0.8918, 0.6702, 0.9611], ["O", 0.7568, 0.3971, 0.6622], ["O", 0.5043, 0.0183, 0.7028], ["Ga", 0.1552, 0.811, 0.6523], ["O", 0.9009, 0.9982, 0.6626], ["O", 0.4264, 0.8483, 0.9086], ["O", 0.3144, 0.1743, 0.9603], ["O", 0.4102, 0.3336, 0.6526], ["O", 0.2524, 0.6908, 0.7603], ["O", 0.9707, 0.4359, 0.7725], ["Ga", 0.0754, 0.4921, 0.6511], ["P", 0.2072, 0.25, 0.8478], ["Ga", 0.4852, 0.34, 0.9463], ["O", 0.5744, 0.9655, 0.7591], ["Ga", 0.8482, 0.9316, 0.7326], ["O", 0.5141, 0.9916, 0.9611], ["P", 0.5835, 0.1257, 0.6358], ["Ga", 0.0652, 0.5897, 0.7519]]}, "structure_after_r2scan": {"lattice_angstrom": [[9.567, 5.524, 0.0], [-9.567, 5.524, 0.0], [0.0, 0.0, 48.261]], "sites_fractional": [["Ga", 0.9999, 0.4996, 0.5824], ["Ga", 0.164, 0.8317, 0.5818], ["Ga", 0.9965, 0.9967, 0.581], ["Ga", 0.1653, 0.3265, 0.581], ["Ga", 0.3309, 0.6695, 0.5781], ["Ga", 0.3298, 0.1618, 0.5801], ["Ga", 0.4927, 0.5045, 0.5814], ["Ga", 0.6702, 0.8363, 0.5815], ["Ga", 0.5005, 0.9987, 0.5795], ["Ga", 0.6634, 0.3241, 0.5821], ["Ga", 0.8295, 0.6643, 0.5836], ["Ga", 0.8404, 0.1684, 0.5802], ["N", 0.1627, 0.6651, 0.5672], ["N", 0.3329, 0.9985, 0.5676], ["N", 0.1636, 0.1616, 0.5674], ["N", 0.3276, 0.4982, 0.5675], ["N", 0.5034, 0.8338, 0.5673], ["N", 0.4985, 0.3358, 0.5701], ["N", 0.6641, 0.6652, 0.569], ["N", 0.8335, 0.9971, 0.5667], ["N", 0.6701, 0.1649, 0.5671], ["N", 0.8287, 0.4963, 0.5699], ["N", 0.9937, 0.8284, 0.5683], ["N", 0.0061, 0.338, 0.5678], ["Ga", 0.1651, 0.6662, 0.5274], ["Ga", 0.3327, 0.9991, 0.5274], ["Ga", 0.1655, 0.1657, 0.5273], ["Ga", 0.3323, 0.4993, 0.5272], ["Ga", 0.5017, 0.834, 0.5272], ["Ga", 0.5004, 0.3342, 0.5283], ["Ga", 0.6673, 0.6671, 0.5282], ["Ga", 0.8335, 0.9994, 0.5272], ["Ga", 0.6677, 0.1667, 0.5273], ["Ga", 0.8329, 0.5, 0.5287], ["Ga", 0.9987, 0.8323, 0.5281], ["Ga", 0.0014, 0.3347, 0.5277], ["N", 0.0, 0.5, 0.5143], ["N", 0.1667, 0.8333, 0.5143], ["N", 0.0, 0.0, 0.5143], ["N", 0.1667, 0.3333, 0.5143], ["N", 0.3333, 0.6667, 0.5143], ["N", 0.3333, 0.1667, 0.5143], ["N", 0.5, 0.5, 0.5143], ["N", 0.6667, 0.8333, 0.5143], ["N", 0.5, 0.0, 0.5143], ["N", 0.6667, 0.3333, 0.5143], ["N", 0.8333, 0.6667, 0.5143], ["N", 0.8333, 0.1667, 0.5143], ["Ga", 0.0, 0.5, 0.4737], ["Ga", 0.1667, 0.8333, 0.4737], ["Ga", 0.0, 0.0, 0.4737], ["Ga", 0.1667, 0.3333, 0.4737], ["Ga", 0.3333, 0.6667, 0.4737], ["Ga", 0.3333, 0.1667, 0.4737], ["Ga", 0.5, 0.5, 0.4737], ["Ga", 0.6667, 0.8333, 0.4737], ["Ga", 0.5, 0.0, 0.4737], ["Ga", 0.6667, 0.3333, 0.4737], ["Ga", 0.8333, 0.6667, 0.4737], ["Ga", 0.8333, 0.1667, 0.4737], ["N", 0.1667, 0.6667, 0.4605], ["N", 0.3333, 1.0, 0.4605], ["N", 0.1667, 0.1667, 0.4605], ["N", 0.3333, 0.5, 0.4605], ["N", 0.5, 0.8333, 0.4605], ["N", 0.5, 0.3333, 0.4605], ["N", 0.6667, 0.6667, 0.4605], ["N", 0.8333, 1.0, 0.4605], ["N", 0.6667, 0.1667, 0.4605], ["N", 0.8333, 0.5, 0.4605], ["N", 0.0, 0.8333, 0.4605], ["N", 1.0, 0.3333, 0.4605], ["Ga", 0.1667, 0.6667, 0.4199], ["Ga", 0.3333, 1.0, 0.4199], ["Ga", 0.1667, 0.1667, 0.4199], ["Ga", 0.3333, 0.5, 0.4199], ["Ga", 0.5, 0.8333, 0.4199], ["Ga", 0.5, 0.3333, 0.4199], ["Ga", 0.6667, 0.6667, 0.4199], ["Ga", 0.8333, 1.0, 0.4199], ["Ga", 0.6667, 0.1667, 0.4199], ["Ga", 0.8333, 0.5, 0.4199], ["Ga", 0.0, 0.8333, 0.4199], ["Ga", 1.0, 0.3333, 0.4199], ["N", 0.0, 0.5, 0.4067], ["N", 0.1667, 0.8333, 0.4067], ["N", 0.0, 0.0, 0.4067], ["N", 0.1667, 0.3333, 0.4067], ["N", 0.3333, 0.6667, 0.4067], ["N", 0.3333, 0.1667, 0.4067], ["N", 0.5, 0.5, 0.4067], ["N", 0.6667, 0.8333, 0.4067], ["N", 0.5, 0.0, 0.4067], ["N", 0.6667, 0.3333, 0.4067], ["N", 0.8333, 0.6667, 0.4067], ["N", 0.8333, 0.1667, 0.4067], ["Ga", 0.0, 0.5, 0.3661], ["Ga", 0.1667, 0.8333, 0.3661], ["Ga", 0.0, 0.0, 0.3661], ["Ga", 0.1667, 0.3333, 0.3661], ["Ga", 0.3333, 0.6667, 0.3661], ["Ga", 0.3333, 0.1667, 0.3661], ["Ga", 0.5, 0.5, 0.3661], ["Ga", 0.6667, 0.8333, 0.3661], ["Ga", 0.5, 0.0, 0.3661], ["Ga", 0.6667, 0.3333, 0.3661], ["Ga", 0.8333, 0.6667, 0.3661], ["Ga", 0.8333, 0.1667, 0.3661], ["N", 0.1667, 0.6667, 0.3528], ["N", 0.3333, 1.0, 0.3528], ["N", 0.1667, 0.1667, 0.3528], ["N", 0.3333, 0.5, 0.3528], ["N", 0.5, 0.8333, 0.3528], ["N", 0.5, 0.3333, 0.3528], ["N", 0.6667, 0.6667, 0.3528], ["N", 0.8333, 1.0, 0.3528], ["N", 0.6667, 0.1667, 0.3528], ["N", 0.8333, 0.5, 0.3528], ["N", 0.0, 0.8333, 0.3528], ["N", 1.0, 0.3333, 0.3528], ["H", 0.3333, 1.0, 0.3317], ["H", 0.1667, 0.1667, 0.3317], ["H", 0.3333, 0.5, 0.3317], ["H", 0.5, 0.8333, 0.3317], ["H", 0.6667, 0.6667, 0.3317], ["H", 0.6667, 0.1667, 0.3317], ["H", 0.8333, 0.5, 0.3317], ["H", 0.0, 0.8333, 0.3317], ["H", 1.0, 0.3333, 0.3317], ["Ga", 0.9952, 0.4933, 0.9994], ["Ga", 0.1694, 0.8307, 0.9984], ["Ga", 0.0018, 0.002, 0.0006], ["Ga", 0.1659, 0.3412, 0.0018], ["Ga", 0.3353, 0.6708, 0.0018], ["Ga", 0.3296, 0.1668, 0.0009], ["Ga", 0.4996, 0.5021, 0.0019], ["Ga", 0.6682, 0.8369, 0.9978], ["Ga", 0.504, 0.0017, 0.9996], ["Ga", 0.666, 0.3364, 0.0004], ["Ga", 0.8411, 0.6709, 0.9993], ["Ga", 0.842, 0.1688, 0.0026], ["N", 0.1626, 0.6632, 0.0127], ["N", 0.3343, 0.0008, 0.012], ["N", 0.1664, 0.1717, 0.0131], ["N", 0.3356, 0.5049, 0.0148], ["N", 0.5031, 0.8368, 0.014], ["N", 0.4971, 0.3316, 0.0136], ["N", 0.6713, 0.6698, 0.0116], ["N", 0.8356, 0.9972, 0.0142], ["N", 0.6699, 0.17, 0.0123], ["N", 0.8323, 0.5014, 0.0135], ["N", 0.0063, 0.8365, 0.013], ["N", 0.0003, 0.3361, 0.0157], ["Ga", 0.1654, 0.6658, 0.0534], ["Ga", 0.3333, 0.9994, 0.0533], ["Ga", 0.1662, 0.1674, 0.0539], ["Ga", 0.3335, 0.5008, 0.0545], ["Ga", 0.5012, 0.834, 0.0538], ["Ga", 0.4997, 0.333, 0.054], ["Ga", 0.6682, 0.6683, 0.053], ["Ga", 0.8333, 0.9987, 0.054], ["Ga", 0.6668, 0.1671, 0.0535], ["Ga", 0.8336, 0.5005, 0.0536], ["Ga", 0.0009, 0.8334, 0.0535], ["Ga", 0.0001, 0.3343, 0.0549], ["N", 0.0, 0.5, 0.0671], ["N", 0.1667, 0.8333, 0.0671], ["N", 0.0, 0.0, 0.0671], ["N", 0.1667, 0.3333, 0.0671], ["N", 0.3333, 0.6667, 0.0671], ["N", 0.3333, 0.1667, 0.0671], ["N", 0.5, 0.5, 0.0671], ["N", 0.6667, 0.8333, 0.0671], ["N", 0.5, 0.0, 0.0671], ["N", 0.6667, 0.3333, 0.0671], ["N", 0.8333, 0.6667, 0.0671], ["N", 0.8333, 0.1667, 0.0671], ["Ga", 0.0, 0.5, 0.1076], ["Ga", 0.1667, 0.8333, 0.1076], ["Ga", 0.0, 0.0, 0.1076], ["Ga", 0.1667, 0.3333, 0.1076], ["Ga", 0.3333, 0.6667, 0.1076], ["Ga", 0.3333, 0.1667, 0.1076], ["Ga", 0.5, 0.5, 0.1076], ["Ga", 0.6667, 0.8333, 0.1076], ["Ga", 0.5, 0.0, 0.1076], ["Ga", 0.6667, 0.3333, 0.1076], ["Ga", 0.8333, 0.6667, 0.1076], ["Ga", 0.8333, 0.1667, 0.1076], ["N", 0.1667, 0.6667, 0.1209], ["N", 0.3333, 1.0, 0.1209], ["N", 0.1667, 0.1667, 0.1209], ["N", 0.3333, 0.5, 0.1209], ["N", 0.5, 0.8333, 0.1209], ["N", 0.5, 0.3333, 0.1209], ["N", 0.6667, 0.6667, 0.1209], ["N", 0.8333, 1.0, 0.1209], ["N", 0.6667, 0.1667, 0.1209], ["N", 0.8333, 0.5, 0.1209], ["N", 0.0, 0.8333, 0.1209], ["N", 1.0, 0.3333, 0.1209], ["Ga", 0.1667, 0.6667, 0.1614], ["Ga", 0.3333, 1.0, 0.1614], ["Ga", 0.1667, 0.1667, 0.1614], ["Ga", 0.3333, 0.5, 0.1614], ["Ga", 0.5, 0.8333, 0.1614], ["Ga", 0.5, 0.3333, 0.1614], ["Ga", 0.6667, 0.6667, 0.1614], ["Ga", 0.8333, 1.0, 0.1614], ["Ga", 0.6667, 0.1667, 0.1614], ["Ga", 0.8333, 0.5, 0.1614], ["Ga", 0.0, 0.8333, 0.1614], ["Ga", 1.0, 0.3333, 0.1614], ["N", 0.0, 0.5, 0.1747], ["N", 0.1667, 0.8333, 0.1747], ["N", 0.0, 0.0, 0.1747], ["N", 0.1667, 0.3333, 0.1747], ["N", 0.3333, 0.6667, 0.1747], ["N", 0.3333, 0.1667, 0.1747], ["N", 0.5, 0.5, 0.1747], ["N", 0.6667, 0.8333, 0.1747], ["N", 0.5, 0.0, 0.1747], ["N", 0.6667, 0.3333, 0.1747], ["N", 0.8333, 0.6667, 0.1747], ["N", 0.8333, 0.1667, 0.1747], ["Ga", 0.0, 0.5, 0.2153], ["Ga", 0.1667, 0.8333, 0.2153], ["Ga", 0.0, 0.0, 0.2153], ["Ga", 0.1667, 0.3333, 0.2153], ["Ga", 0.3333, 0.6667, 0.2153], ["Ga", 0.3333, 0.1667, 0.2153], ["Ga", 0.5, 0.5, 0.2153], ["Ga", 0.6667, 0.8333, 0.2153], ["Ga", 0.5, 0.0, 0.2153], ["Ga", 0.6667, 0.3333, 0.2153], ["Ga", 0.8333, 0.6667, 0.2153], ["Ga", 0.8333, 0.1667, 0.2153], ["N", 0.1667, 0.6667, 0.2285], ["N", 0.3333, 1.0, 0.2285], ["N", 0.1667, 0.1667, 0.2285], ["N", 0.3333, 0.5, 0.2285], ["N", 0.5, 0.8333, 0.2285], ["N", 0.5, 0.3333, 0.2285], ["N", 0.6667, 0.6667, 0.2285], ["N", 0.8333, 1.0, 0.2285], ["N", 0.6667, 0.1667, 0.2285], ["N", 0.8333, 0.5, 0.2285], ["N", 0.0, 0.8333, 0.2285], ["N", 1.0, 0.3333, 0.2285], ["H", 0.3333, 1.0, 0.2497], ["H", 0.1667, 0.1667, 0.2497], ["H", 0.3333, 0.5, 0.2497], ["H", 0.5, 0.8333, 0.2497], ["H", 0.6667, 0.6667, 0.2497], ["H", 0.6667, 0.1667, 0.2497], ["H", 0.8333, 0.5, 0.2497], ["H", 0.0, 0.8333, 0.2497], ["H", 1.0, 0.3333, 0.2497], ["O", 0.9584, 0.7577, 0.9069], ["O", 0.5068, 0.7228, 0.6566], ["Ga", 0.6514, 0.6815, 0.6402], ["O", 0.4402, 0.7452, 0.7253], ["Ga", 0.8251, 0.4942, 0.9463], ["Ga", 0.4681, 0.2921, 0.8786], ["O", 0.4557, 0.3755, 0.9115], ["O", 0.2206, 0.2142, 0.7815], ["O", 0.4889, 0.1336, 0.6589], ["O", 0.1587, 0.1526, 0.6567], ["Ga", 0.574, 0.9331, 0.7238], ["P", 0.1726, 0.1025, 0.9422], ["O", 0.234, 0.3232, 0.6174], ["Ga", 0.1896, 0.4776, 0.8904], ["P", 0.2798, 0.2425, 0.636], ["O", 0.4353, 0.8839, 0.8575], ["Ga", 0.6804, 0.5558, 0.8385], ["O", 0.6809, 0.8638, 0.9608], ["O", 0.285, 0.5072, 0.7459], ["Ga", 0.982, 0.3073, 0.9424], ["O", 0.0469, 0.8909, 0.6644], ["P", 0.0258, 0.9994, 0.6502], ["P", 0.9836, 0.3763, 0.7085], ["O", 0.3233, 0.3546, 0.8229], ["P", 0.4034, 0.775, 0.88], ["P", 0.176, 0.107, 0.7538], ["O", 0.0484, 0.2937, 0.7204], ["O", 0.5394, 0.3475, 0.6992], ["O", 0.6976, 0.6591, 0.9069], ["Ga", 0.0463, 0.8242, 0.9396], ["Ga", 0.7924, 0.0315, 0.6382], ["O", 0.0583, 0.9903, 0.9636], ["O", 0.7343, 0.0924, 0.8637], ["O", 0.8147, 0.1323, 0.7802], ["O", 0.6401, 0.2651, 0.619], ["O", 0.1839, 0.0012, 0.9227], ["O", 0.2982, 0.194, 0.862], ["P", 0.8168, 0.6376, 0.8963], ["Ga", 0.3228, 0.5124, 0.9494], ["O", 0.7987, 0.4991, 0.9097], ["O", 0.1376, 0.8042, 0.6174], ["O", 0.4769, 0.5677, 0.6192], ["Ga", 0.2409, 0.3637, 0.7232], ["O", 0.3443, 0.7006, 0.6157], ["Ga", 0.7036, 0.0265, 0.9479], ["O", 0.6627, 0.3877, 0.8253], ["O", 0.8264, 0.3126, 0.7194], ["O", 0.51, 0.7249, 0.878], ["O", 0.7058, 0.6177, 0.7542], ["O", 0.6944, 0.109, 0.6526], ["O", 0.5671, 0.132, 0.8209], ["O", 0.1939, 0.819, 0.9593], ["O", 0.3497, 0.5389, 0.9135], ["O", 0.7104, 0.8517, 0.6199], ["O", 0.2951, 0.0578, 0.6923], ["P", 0.3912, 0.6309, 0.637], ["P", 0.8414, 0.6702, 0.7378], ["Ga", 0.7296, 0.3955, 0.6994], ["O", 0.4666, 0.6918, 0.7753], ["O", 0.6482, 0.3689, 0.9623], ["O", 0.6118, 0.5592, 0.67], ["P", 0.3635, 0.6644, 0.7517], ["O", 0.6366, 0.9271, 0.8092], ["Ga", 0.604, 0.6453, 0.7811], ["O", 0.7491, 0.9855, 0.7137], ["O", 0.2633, 0.2187, 0.7316], ["O", 0.6799, 0.6731, 0.8146], ["O", 0.46, 0.4792, 0.9645], ["O", 0.9616, 0.6827, 0.7558], ["O", 0.8796, 0.1543, 0.9663], ["Ga", 0.8255, 0.2919, 0.7678], ["O", 0.7668, 0.1673, 0.9233], ["O", 0.377, 0.4472, 0.6954], ["P", 0.6891, 0.9805, 0.7801], ["O", 0.0406, 0.6368, 0.6634], ["O", 0.5521, 0.2042, 0.8924], ["O", 0.7871, 0.636, 0.6226], ["O", 0.2571, 0.5214, 0.6514], ["Ga", 0.3642, 0.8366, 0.9445], ["O", 0.2503, 0.6574, 0.8775], ["P", 0.361, 0.3155, 0.7948], ["O", 0.5085, 0.0042, 0.6174], ["P", 0.5898, 0.2612, 0.8064], ["O", 0.1555, 0.3938, 0.9661], ["O", 0.8246, 0.6274, 0.8651], ["O", 0.9838, 0.3589, 0.6768], ["P", 0.488, 0.4266, 0.6818], ["O", 0.0641, 0.5307, 0.7164], ["O", 0.018, 0.9875, 0.6189], ["Ga", 0.6877, 0.1666, 0.8904], ["O", 0.0378, 0.4071, 0.9115], ["O", 0.3335, 0.8759, 0.6688], ["O", 0.0243, 0.0724, 0.7512], ["O", 0.7417, 0.8832, 0.7688], ["O", 0.816, 0.567, 0.7143], ["O", 0.933, 0.4341, 0.9632], ["Ga", 0.511, 0.567, 0.8932], ["O", 0.1363, 0.2054, 0.9318], ["Ga", 0.5993, 0.0025, 0.8387], ["P", 0.3986, 0.0199, 0.684], ["O", 0.4605, 0.4422, 0.7792], ["O", 0.5366, 0.4724, 0.8639], ["O", 0.0763, 0.1642, 0.8392], ["O", 0.241, 0.3863, 0.8668], ["O", 0.9731, 0.4808, 0.6202], ["O", 0.902, 0.1665, 0.6143], ["O", 0.2118, 0.9987, 0.7584], ["O", 0.4332, 0.2253, 0.8008], ["O", 0.8824, 0.8091, 0.7235], ["Ga", 0.8704, 0.5498, 0.6431], ["O", 0.6616, 0.2876, 0.7781], ["O", 0.3507, 0.6825, 0.9635], ["O", 0.3173, 0.1508, 0.6187], ["O", 0.8942, 0.6746, 0.962], ["O", 0.7598, 0.403, 0.6633], ["O", 0.5113, 0.0337, 0.7039], ["Ga", 0.162, 0.8198, 0.6539], ["O", 0.9005, 0.0006, 0.6629], ["O", 0.4214, 0.851, 0.909], ["O", 0.3191, 0.1797, 0.9607], ["O", 0.4094, 0.3378, 0.6536], ["O", 0.2551, 0.7051, 0.7608], ["O", 0.9839, 0.442, 0.7736], ["Ga", 0.0796, 0.4991, 0.6522], ["P", 0.217, 0.2603, 0.8487], ["Ga", 0.4873, 0.3464, 0.9455], ["O", 0.5777, 0.9811, 0.7612], ["Ga", 0.8558, 0.9496, 0.7361], ["O", 0.5156, 0.994, 0.9611], ["P", 0.5882, 0.1318, 0.6366], ["Ga", 0.0683, 0.5986, 0.7532]]}, "definitions": "The barrier for holes is the channel's valence edge less the insulator's, and that for electrons is the insulator's conduction edge less the channel's. By our own rule, the glass's valence edge passes over one filled level for every 20 anions, which in oxides usually puts it 0.2 to 0.7 eV under the highest, and with nitrogen can put it further. Its conduction edge passes over up to as many empty levels that are spread over fewer than ten atoms.", "run_times": ["r²SCAN and HSE06 on the channel's crystal (4 atoms): 11 s on 16 vCPUs (Intel Xeon).", "melt, quench and vibrations of the glass with PET-MAD, 6 runs (116 atoms): 2,805 to 2,894 s each on 4 vCPUs (AMD EPYC).", "r²SCAN relaxation of the glass in the DFT code, 6 runs (116 atoms): 297 to 916 s each on 16 vCPUs (AMD EPYC, Intel Xeon).", "levels of the glass in the DFT code, once with HSE06 and twice with dielectric-dependent PBE0, 6 runs (116 atoms): 390 to 702 s each on 16 vCPUs (AMD EPYC, Intel Xeon).", "melt and quench of the insulator on the channel with PET-MAD, 10 runs (299 atoms): 744 to 16,511 s each on 16 vCPUs (AMD EPYC, Intel Xeon).", "r²SCAN relaxation of the stack in the DFT code, 10 runs (389 atoms): 490 to 1,019 s each on 16 vCPUs (AMD EPYC, Intel Xeon)."]}